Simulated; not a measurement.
{"formula": "Cs2Tl3F5", "space_group": "C2/m", "property": "relaxed structure and formation energy", "method": {"name": "r²SCAN", "program": "our DFT code", "known_error": "On oxides and halides in our tests, it missed measured formation enthalpies by 0.07 eV per atom and volumes by 1% on average. Its competing phases and elements may have used any of our builds. Put on one zero, their energies agreed within 0.13 meV per atom in nine of ten, but about one magnetic run in fifty ended in another state."}, "notes": ["A learned potential took the relaxation's first steps, and DFT finished it. No distortion of lower symmetry was looked for, except any that an order of spins or orbitals brings, so the crystal may be unstable against one.", "The values with spin–orbit coupling rest on a further run, with no atom moved. All the others leave it out. In our tests on six compounds, our DFT code and VASP differed by 0.01 eV per atom on average in the coupling's effect on the formation energy.", "The hull is built from a list of measured and predicted phases of these elements, in the same method. Most of those were relaxed by a learned potential and then loosely by DFT, which in a few left the potential's cell as it was.", "Without spin–orbit coupling, which lowers free atoms of Tl, Pb, Bi and Po, the cohesive energy is too high.", "A label such as Tl1 counts that element's sites, in the structure's order.", "The formation energy is relative to bcc Cs, hcp Tl and F₂ molecules.", "Our list of phases has no other structure of this formula, so none was compared.", "Without spin–orbit coupling, the gap in r²SCAN of a halide of Tl or Pb is typically about 10% too narrow.", "With spin–orbit coupling a gap in r²SCAN is usually too narrow, so it needn't be nearer the real one than the gap without."], "structure": {"cell": {"a": 14.29, "b": 4.01, "c": 10.268, "beta": 125.52}, "sites": [["Cs", "4i", 0.1738, 0, 0.7692], ["Tl", "2a", 0, 0, 0], ["Tl", "4i", 0.3877, 0, 0.6279], ["F", "2d", 0, 0.5, 0.5], ["F", "4i", 0.2005, 0, 0.302], ["F", "4i", 0.408, 0, 0.0897]], "relaxed_in": "r²SCAN", "before_relaxation": {"source": "a calculated one from the Alexandria database", "space_group": "C2/m", "cell": {"a": 14.472, "b": 4.111, "c": 10.469, "beta": 125.27}, "sites": [["Cs", "4i", 0.1762, 0, 0.7706], ["Tl", "2a", 0, 0, 0], ["Tl", "4i", 0.3889, 0, 0.6277], ["F", "2d", 0, 0.5, 0.5], ["F", "4i", 0.1973, 0, 0.3003], ["F", "4i", 0.408, 0, 0.0919]]}}, "values": {"formation_energy_eV_per_atom": -2.23, "energy_above_hull_meV_per_atom": 45, "cohesive_energy_eV_per_atom": 3.43, "band_gap_eV": 2.89, "gap_is_direct": true, "least_direct_gap_eV": 2.89, "density_g_per_cm3": 6.75, "volume_Å3_per_atom": 23.95, "magnetic_order": "none", "formation_energy_with_spin_orbit_eV_per_atom": -2.176, "band_gap_with_spin_orbit_eV": 2.73, "least_direct_gap_with_spin_orbit_eV": 2.73, "dimensions_of_bonding": 3, "is_polar": false, "nearest_neighbours_Å": {"Tl–F": 2.6, "Cs–F": 3.04}, "neighbours": {"Cs": "7 F at 3.04 to 3.14 Å", "Tl1": "6 F (2 at 2.74 and 4 at 2.83 Å) [TlF₆ octahedron]", "Tl2": "5 F at 2.60 to 2.82 Å", "F1": "2 Tl at 2.60 Å (180° apart) and 4 Cs at 3.14 Å", "F2": "4 Tl (2 at 2.68, 1 at 2.74 and 1 at 2.82 Å) and 2 Cs at 3.05 Å", "F3": "3 Tl (1 at 2.66 and 2 at 2.83 Å) and 3 Cs (1 at 3.04 and 2 at 3.08 Å)"}, "shortest_distances_of_other_pairs_Å": {"Tl–Tl": 3.75, "Cs–Tl": 3.99}, "lowest_mixture_of_other_formulas": [{"formula": "Cs3TlF4", "space_group": "R3m", "share_of_atoms": 0.533, "formation_energy_eV_per_atom": -2.619, "structure_is_by_analogy": true}, {"formula": "TlF", "space_group": "Pbcm", "share_of_atoms": 0.467, "formation_energy_eV_per_atom": -1.882, "structure_is_from": "the Materials Project"}], "energy_above_that_mixture_meV_per_atom": 45}, "notes_on_the_results": {"notes": ["Through its 6 F, Tl1 shares edges with 6 Tl, and corners with 2 Tl (Tl–F–Tl 172°). Through its 5 F, Tl2 shares edges with 4 Tl, and corners with 4 Tl (Tl–F–Tl 97 to 180°). That count leaves out Cs.", "The relaxed crystal is itself among the listed phases, one from Alexandria.", "No moments survive from a start with parallel spins.", "The band gap is direct, at the zone-boundary point k = (0.5, 0.5, 0). Here k is in the reciprocal axes of the conventional cell."]}, "run_times": {"relaxation_and_ground_state": ["The learned potential PET-MAD, first guess at the structure, which DFT may not use (10 atoms): 11 s on 4 vCPUs (Intel Xeon).", "Our DFT code, r²SCAN single point, 3 runs (10 atoms): from 8 s (30 k-points) to 14 s (180 k-points) on 4 vCPUs (Intel Xeon), summing to 34 s.", "Our DFT code, r²SCAN relaxation (10 atoms, 48 k-points, 6 steps): 20 s on 4 vCPUs (Intel Xeon).", "Our DFT code, r²SCAN single point with band energies (10 atoms, 48 k-points, bands at 90 k-points): 8 s on 16 vCPUs (Intel Xeon).", "Our DFT code, r²SCAN single point with band energies (10 atoms, 48 k-points, bands at 24 k-points): 9 s on 4 vCPUs (Intel Xeon).", "Our DFT code, r²SCAN+SOC single point with band energies, 2 runs (10 atoms, 30 k-points): 6 s (with a search for the band edges over many further k-points) and 7 s (bands at 10 k-points) on 16 vCPUs.", "Together these used 11 vCPU-minutes."]}}